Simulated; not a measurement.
{"formula": "Sc2CrVO6", "space_group": "R3", "property": "altermagnetism and spin splitting", "method": {"name": "r²SCAN+U (U = 1 eV on Cr and 1 eV on V)", "program": "dft", "known_error": "Its classing of a given order agreed with a second analysis for all 137 antiferromagnets in our tests, so it is as sure as the calculated order and structure."}, "notes": ["In the calculated order, spins are opposed in all of the Cr–V pairs at 3.75 Å and in none at 3.80 Å. The real crystal's pattern can be another.", "The remaining notes are on the crystal's structure and ground state.", "In our tests on oxides, the gap in r²SCAN with a U missed measured ones by 0.5 eV on average, and was about as often too wide as too narrow.", "r²SCAN+U can choose the wrong magnetic order, or give one to a crystal that really has none."], "values": {"is_altermagnet": false, "largest_spin_moment_within_a_sphere_μB": 2.42}, "structure": {"cell": {"a": 5.179, "c": 13.837}, "sites": [["Sc", "3a", 0, 0, 0], ["Sc", "3a", 0, 0, 0.4996], ["Cr", "3a", 0, 0, 0.7069], ["V", "3a", 0, 0, 0.2096], ["O", "9b", 0.0454, 0.6912, 0.7779], ["O", "9b", 0.0473, 0.3572, 0.2791]], "relaxed_in": "r²SCAN+U (U = 1 eV on Cr and 1 eV on V)", "starting_structure": "a calculated one from the Alexandria database"}, "ground_state": {"method": "r²SCAN+U", "program": "dft", "energy_above_hull_meV_per_atom": 36, "magnetic_order": "antiferromagnetic"}, "notes_on_the_results": {"notes": ["It isn't an altermagnet, since a translation takes one spin's atoms to the other's, which makes the two spins' bands the same at every k-point. None of the orders that were searched is one."]}}